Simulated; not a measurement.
{"formula": "Mn5Co24", "space_group": "I-43m", "property": "Bader charges", "method": {"name": "r²SCAN, with Bader's analysis of the density", "program": "our DFT code", "known_error": "In our tests on over 100 crystals, our DFT code's and VASP's mean charges of an element differed by 0.01 e in the median, and by about 0.3 e at most, in perchlorates, where our DFT code's match a calculation with all the electrons."}, "notes": ["Sites are numbered by element in the order of the structure's list, and are given only where an element's atoms differ by 0.05 e or more.", "A Bader charge is not an oxidation state: in a salt it's usually smaller, and in an alloy it also counts how the atoms share the space.", "Our own script averages the atoms' charges, and gives any maximum of the density on a bond between two like atoms of a non-metal or metalloid to those atoms.", "Electrons between the atoms, as in an electride, count as an atom's unless the density has a maximum there.", "The remaining notes are on the crystal's structure and ground state.", "r²SCAN puts the magnetic metals Cr, Fe and Co too low in energy beside many of their compounds, so one that has been made can seem unstable, most of all where that element is among its competing phases.", "r²SCAN can give a metal moments that are too large, or that the real one lacks, and can choose the wrong order."], "structure": {"cell": {"a": 8.701}, "sites": [["Mn", "2a", 0, 0, 0], ["Mn", "8c", 0.1852, 0.1852, 0.1852], ["Co", "24g", 0.0917, 0.0917, 0.7171], ["Co", "24g", 0.1404, 0.1404, 0.4638]], "relaxed_in": "r²SCAN", "starting_structure": "a calculated one from the Alexandria database"}, "values": {"mean_charges_e": {"Mn": 0.62, "Co": -0.13}, "charges_of_unlike_sites_e": {"Co1": -0.2, "Co2": -0.06}, "mean_basin_volumes_Å3": {"Mn": 10.8, "Co": 11.5}}, "ground_state": {"method": "r²SCAN", "program": "our DFT code", "energy_above_hull_meV_per_atom": 17, "magnetic_order": "ferromagnetic"}, "run_times": {"this_property": ["Our DFT code, r²SCAN single point with Bader charges (29 atoms, 7×7×7 k-mesh, spin-polarised): 2.6 min on 16 vCPUs (AMD EPYC)."]}}